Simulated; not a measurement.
{"formula": "Pb(AsF6)F", "space_group": "P-1", "property": "orbital make-up of the electronic states", "method": {"name": "r²SCAN+rVV10, with Löwdin's projections of the states", "program": "our DFT code", "known_error": "In our tests on 61 crystals, our DFT code and VASP agreed within 0.05 eV on a centre and 1 point on a share nine times in ten, but another choice of orbitals often changes a share by 10 to 60% of itself, and typically moves a centre by 0.1 eV, or by 0.3 for an early metal's d and 0.7 for a metal's p."}, "notes": ["Our DFT code projects the states on free atoms' orbitals, made orthogonal by Löwdin's method, and our own script averages over energy, so counts and shares are approximate.", "A shell's centre is the mean energy of the middle 80% of its filled states, over all its element's atoms, and its marks are the means around their 10% and 90% points. Its count includes its share of the bonds, so a formally empty shell has one too.", "What a shell has below the lowest energy that is counted, as in the 2s bands of N, O and F, is left out, so its count can be short.", "Energies are from the valence-band top, and states are counted down to −12 eV, or −17 for Pb 6s and As 4s. A shell may have gaps between its marks, so its centre is a mean and needn't be a level. Weight in a distant band can pull a mark far out, and the centre too.", "The shares of the highest filled and the lowest empty state are means over any states that are degenerate with them. Those within 0.3 eV can differ, since a flatter band nearby can outweigh that state.", "The rest of the states lies in shells that aren't named, such as most elements' outer s, or in no orbital, as between the atoms.", "These states are calculated without spin–orbit coupling, which would split Pb 6p.", "The remaining notes are on the crystal's structure and ground state.", "Without spin–orbit coupling, the gap in r²SCAN+rVV10 of a halide of Tl or Pb is typically about 10% too narrow.", "With spin–orbit coupling a gap in r²SCAN+rVV10 is usually too narrow, so it needn't be nearer the real one than the gap without."], "values": {"filled_shells": {"Pb 6s": {"electrons_per_atom": 1.9, "centre_eV": -3.74, "lower_mark_eV": -6.5, "upper_mark_eV": -0.2}, "Pb 6p": {"electrons_per_atom": 0.6, "centre_eV": -2.82, "lower_mark_eV": -5.4, "upper_mark_eV": -0.4}, "As 4s": {"electrons_per_atom": 0.6, "centre_eV": -9.67, "lower_mark_eV": -9.8, "upper_mark_eV": -9.6}, "As 4p": {"electrons_per_atom": 0.9, "centre_eV": -5.87, "lower_mark_eV": -6.3, "upper_mark_eV": -4.7}, "F 2p": {"electrons_per_atom": 5.5, "centre_eV": -2.82, "lower_mark_eV": -5.8, "upper_mark_eV": -1.3}}, "shares_within_0.3_eV_of_the_valence_band_top_percent": {"F 2p": 60, "Pb 6s": 32, "Pb 6p": 6, "the rest": 1}, "shares_within_0.3_eV_of_the_conduction_band_bottom_percent": {"Pb 6p": 33, "As 4s": 29, "F 2p": 28, "the rest": 11}, "shares_of_the_highest_filled_state_percent": {"F 2p": 62, "Pb 6s": 30, "Pb 6p": 7, "the rest": 1}, "shares_of_the_lowest_empty_state_percent": {"Pb 6p": 35, "As 4s": 26, "F 2p": 26, "the rest": 12}}, "structure": {"cell": {"a": 4.608, "b": 7.194, "c": 7.355, "alpha": 106.36, "beta": 101.82, "gamma": 90.48}, "sites": [["Pb", "2i", 0.1753, 0.3466, 0.2914], ["As", "2i", 0.3508, 0.1868, 0.7858], ["F", "2i", 0.0702, 0.063, 0.8395], ["F", "2i", 0.1261, 0.185, 0.563], ["F", "2i", 0.2106, 0.4062, 0.8941], ["F", "2i", 0.2807, 0.5753, 0.5892], ["F", "2i", 0.3684, 0.6877, 0.2668], ["F", "2i", 0.4266, 0.8002, 0.9886], ["F", "2i", 0.4831, 0.9678, 0.6798]], "relaxed_in": "r²SCAN+rVV10", "starting_structure": "a measured one from the Crystallography Open Database"}, "ground_state": {"method": "r²SCAN+rVV10", "program": "our DFT code", "energy_above_hull_meV_per_atom": 0, "magnetic_order": "none"}, "run_times": {"this_property": ["Our DFT code, r²SCAN+rVV10 single point with density of states (18 atoms, 96 k-points, 832-point k-mesh for the density of states): 46 s on 16 vCPUs (AMD EPYC)."]}}